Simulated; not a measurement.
{"formula": "Ag3SbS4", "space_group": "Pmn2_1", "property": "Seebeck coefficient against doping and temperature", "of": {"carriers": "electrons"}, "method": {"name": "Boltzmann equation at a constant relaxation time, on r²SCAN's bands with spin–orbit coupling", "program": "The DFT code and BoltzTraP2 26.3.1", "known_error": "In our tests on 18 doped crystals with gaps under 1 eV in r²SCAN, it missed 76 measured coefficients by 24 μV/K in the median, and nine in ten by under 100. Our checks add no k-points between the lines that a note describes, so a value can occasionally be off by several times what they show, above all where many bands cross near an edge, as in a supercell."}, "notes": ["The undoped values hang on the gap, and the coefficient above all on the assumption that electrons and holes have the same relaxation time. At 300 K they hold only for a perfect crystal, since a real one's defects can outnumber so few carriers.", "Each mass is that of one parabolic band with as many electrons and the same conductivity or Seebeck coefficient. Those are of the electrons alone, and count the undoped crystal's own among them.", "The values without an axis are for grains of all orientations side by side.", "While one sign of carrier conducts, the coefficient depends on how the relaxation time changes with energy, and not on its length. The second set of values has scattering in proportion to the density of states, which in doped crystals missed measurements by more, nearly always falling short, and sometimes had the wrong sign.", "The highest power factor is sought among the dopings of 10¹⁷ to 10²¹ per cm³ that give the coefficient the carriers' own sign, and leave the Fermi level within 0.5 eV of the gap.", "Doping only moves the Fermi level in the static crystal's bands, which is crude at 10²¹ per cm³. Phonon drag and polarons are left out, and whether the crystal can be so doped or so heated isn't calculated.", "The remaining notes are on the crystal's structure and ground state.", "r²SCAN puts Cu's and Ag's filled d levels too high, so such a compound's gap is typically 0.6 to 1.1 eV too narrow, and can close."], "caution": "Some of these results are doubtful; see the notes after them.", "values": {"net_doping_per_cm3": [1e+18, 1e+19, 1e+20, 1e+21], "seebeck_coefficient_microvolt_per_K": {"300 K": [-236, -88, -28, null], "600 K": [-328, -159, -57, null], "900 K": [-251, -209, -88, null]}, "seebeck_coefficient_with_scattering_by_density_of_states_microvolt_per_K": {"300 K": [-180, -41, 3, null], "600 K": [-264, -92, 2, null], "900 K": [-241, -135, -8, null]}, "seebeck_coefficient_by_axis_microvolt_per_K": {"a": {"300 K": [-236, -88, -30, null], "600 K": [-327, -160, -61, null], "900 K": [-231, -211, -99, null]}, "b": {"300 K": [-236, -88, -28, null], "600 K": [-330, -159, -55, null], "900 K": [-273, -209, -82, null]}, "c": {"300 K": [-237, -88, -28, null], "600 K": [-329, -159, -55, null], "900 K": [-251, -207, -82, null]}}, "conductivity_over_relaxation_time_1e18_per_ohm_m_s": {"300 K": [0.19, 1.6, 8.7, null], "600 K": [0.16, 1.4, 8.3, null], "900 K": [0.36, 1.2, 7.6, null]}, "conductivity_over_relaxation_time_by_axis_1e18_per_ohm_m_s": {"a": {"300 K": [0.19, 1.6, 9.1, null], "600 K": [0.16, 1.4, 8.7, null], "900 K": [0.37, 1.3, 8.0, null]}, "b": {"300 K": [0.19, 1.6, 8.6, null], "600 K": [0.16, 1.4, 8.2, null], "900 K": [0.34, 1.2, 7.3, null]}, "c": {"300 K": [0.19, 1.6, 8.5, null], "600 K": [0.16, 1.4, 8.1, null], "900 K": [0.35, 1.2, 7.3, null]}}, "undoped_seebeck_coefficient_microvolt_per_K": {"300 K": -661, "600 K": -346, "900 K": -232}, "undoped_seebeck_coefficient_with_scattering_by_density_of_states_microvolt_per_K": {"300 K": -850, "600 K": -410, "900 K": -260}, "undoped_seebeck_coefficient_by_axis_microvolt_per_K": {"a": {"300 K": null, "600 K": -288, "900 K": -202}, "b": {"300 K": -768, "600 K": -393, "900 K": -265}, "c": {"300 K": -759, "600 K": -363, "900 K": -232}}, "undoped_conductivity_over_relaxation_time_1e18_per_ohm_m_s": {"300 K": 7.2e-05, "600 K": 0.031, "900 K": 0.29}, "undoped_conductivity_over_relaxation_time_by_axis_1e18_per_ohm_m_s": {"a": {"300 K": null, "600 K": 0.033, "900 K": 0.31}, "b": {"300 K": 6.8e-05, "600 K": 0.029, "900 K": 0.28}, "c": {"300 K": 6.8e-05, "600 K": 0.03, "900 K": 0.29}}, "undoped_carriers_of_each_sign_per_cm3": {"300 K": 330000000000000.0, "600 K": 1.7e+17, "900 K": 2.1e+18}, "fermi_level_above_the_conduction_band_bottom_eV": {"300 K": [0.0, 0.11, 0.37, null], "600 K": [-0.07, 0.08, 0.35, null], "900 K": [-0.09, 0.03, 0.32, null]}, "conductivity_mass_in_electron_masses": {"300 K": [0.15, 0.18, 0.32, null], "600 K": [0.18, 0.2, 0.34, null], "900 K": [0.22, 0.24, 0.37, null]}, "seebeck_mass_in_electron_masses": {"300 K": [0.13, 0.14, 0.2, null], "600 K": [0.14, 0.15, 0.21, null], "900 K": [0.16, 0.17, 0.22, null]}, "highest_power_factor_over_relaxation_time_1e10_W_per_m_K2_s": {"300 K": 1.3, "600 K": 3.6, "900 K": 6.4}, "doping_at_that_power_factor_per_cm3": {"300 K": 4e+18, "600 K": 2e+19, "900 K": 4e+19}, "seebeck_coefficient_at_that_power_factor_microvolt_per_K": {"300 K": -135, "600 K": -134, "900 K": -134}, "gap_of_these_bands_eV": 0.51}, "structure": {"cell": {"a": 8.063, "b": 7.106, "c": 6.762}, "sites": [["Ag", "2a", 0, 0.1532, 0], ["Ag", "4b", 0.2424, 0.3209, 0.4792], ["Sb", "2a", 0, 0.8233, 0.4928], ["S", "2a", 0, 0.1339, 0.6206], ["S", "2a", 0, 0.8206, 0.1428], ["S", "4b", 0.2404, 0.6618, 0.6065]], "relaxed_in": "r²SCAN", "starting_structure": "a calculated one from the Open Quantum Materials Database"}, "ground_state": {"method": "r²SCAN", "program": "dft", "energy_above_hull_meV_per_atom": 9, "magnetic_order": "none"}, "notes_on_the_results": {"notes": ["The undoped crystal's own electrons and holes change the coefficient by 10 μV/K or more up to 10¹⁸ per cm³ at 900 K, and the second set's often at heavier doping and lower temperature too. Those values hang on the gap, and on giving electrons and holes the same relaxation time. r²SCAN usually makes a gap too narrow. HSE06 gives these bands a gap of 1.20 eV.", "The bands have a gap of 0.51 eV, against a gap of 0.52 eV without spin–orbit coupling.", "Within 0.3 eV of their bottom, the conduction bands have minima at Γ (one valley).", "The sums count the calculated bands' states within 1.2 eV of the band edges, with BoltzTraP2's limit on the Fermi function's argument (fd._FD_XMAX) set to 60. For the second set, our script finds the mean squared velocity at each energy in bins of 0.005 meV, on up to eight randomly shifted k-meshes.", "BoltzTraP2 interpolated the bands from 395 k-points that symmetry leaves distinct, and misses further points near the edges by about 1 meV. The crystal's lattice planes lie up to 8.1 Å apart, so each k-point near a band edge was put on a line of 12 across the zone, at right angles to those planes. As a check, the sums were repeated with lines of half as many, and with a Fourier series that is smoother from one line to the next, each time with other random shifts. That changes the given tables of Seebeck coefficients and conductivities by 4% or less, with a coefficient's size taken as at least 86 μV/K and at most 500. Any that it changes by over 5%, or doesn't give, is null, as is an axis's coefficient wherever its conductivity is. So is any mass or power factor that rests on one, or itself changes by over 10%, or whose best doping isn't settled.", "A Seebeck coefficient is also null where the Fermi level would lie over 0.5 eV beyond the gap, which wasn't calculated."]}, "run_times": {"this_property": ["r²SCAN+SOC single point with band energies, 4 runs (16 atoms, 48 k-points): from 26 s (bands at 4 k-points) to 81 s (bands at 69 k-points) on 16 vCPUs (AMD EPYC), summing to 3.3 min.", "r²SCAN+SOC single point with band energies, 2 runs (16 atoms, 48 k-points, bands at 148 k-points): 4.6 to 5.0 min each on 16 vCPUs (Intel Xeon).", "BoltzTraP2, band interpolation and Boltzmann transport, 3 runs (16 atoms, 24 bands): from 23 s (395 irreducible k-points) to 30 s (263 irreducible k-points) on 4 vCPUs (AMD EPYC), summing to 83 s.", "BoltzTraP2, band interpolation and search for valleys (16 atoms, 24 bands, 105 irreducible k-points): 5 s on 4 vCPUs (AMD EPYC).", "Together these used 3.5 vCPU-hours."]}}